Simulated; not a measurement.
{"formula": "Mg3Rh2In2", "space_group": "R-3m", "property": "electric field gradients and quadrupole couplings", "method": {"name": "r²SCAN", "program": "dft", "known_error": "In our tests on 74 crystals, 83 quadrupole couplings of various elements lay typically 10% from the measured ones, and within 25% four times in five, though small ones can be far off."}, "notes": ["The gradients are for atoms at rest. Vzz is the tensor's principal value of largest size. A coupling is the size of eQVzz/h, for the isotope's tabulated quadrupole moment Q (Stone, IAEA, INDC(NDS)-0833, 2021). A site's number counts its element's sites in the structure's order.", "Spin–orbit coupling is left out, which can move the gradients at and beside In. In our tests it moved some heavy elements' by next to nothing, and Bi's in Bi₂Se₃ by over half."], "caution": "Some of these results are doubtful; see the notes after them.", "values": {"sites": {"Mg1": {"Vzz_1e21_V_per_m2": 0.63, "asymmetry": 0.0, "isotope": "25Mg", "quadrupole_coupling_size_MHz": 3.05, "highest_NQR_line_MHz": 0.914}, "Mg2": {"Vzz_1e21_V_per_m2": -1.27, "asymmetry": 0.0, "isotope": "25Mg", "quadrupole_coupling_size_MHz": 6.13, "highest_NQR_line_MHz": 1.84}, "Rh": {"Vzz_1e21_V_per_m2": 1.82, "asymmetry": 0.0}, "In": {"Vzz_1e21_V_per_m2": 15.0, "asymmetry": 0.0, "Vzz_axis": "along c (towards a neighbouring Rh)", "isotope": "115In", "quadrupole_coupling_size_MHz": 280, "highest_NQR_line_MHz": 46.7}}}, "structure": {"cell": {"a": 4.614, "c": 20.898}, "sites": [["Mg", "3a", 0, 0, 0], ["Mg", "6c", 0, 0, 0.1385], ["Rh", "6c", 0, 0, 0.2681], ["In", "6c", 0, 0, 0.4037]], "relaxed_in": "r²SCAN", "starting_structure": "a calculated one from the Open Quantum Materials Database"}, "ground_state": {"method": "r²SCAN", "program": "dft", "energy_above_hull_meV_per_atom": 20, "magnetic_order": "none"}, "notes_on_the_results": {"notes": ["By Löwdin's projections, In's p orbital along the axis of Vzz holds 0.81 electrons, and the two across it 0.99 each on average. These counts move charge from anions to cations, so they compare only between sites with like neighbours, and to about 0.03 electron. In our tests an imbalance of under 0.2 electron followed the gradient poorly.", "At Mg1, Mg2 and Rh, a coarser mesh of k-points may change the gradient by up to a quarter, or by 0.04 × 10²¹ V/m² where it is small."]}, "run_times": {"this_property": ["r²SCAN single point with electric field gradients (7 atoms, 4,000 k-points): 11 s on 16 vCPUs (AMD EPYC).", "r²SCAN single point with electric field gradients (7 atoms, 1,568 k-points): 19 s on 4 vCPUs (AMD EPYC).", "r²SCAN single point (7 atoms, 864 k-points): 19 s on 4 vCPUs (AMD EPYC).", "Together these used 5.5 vCPU-minutes."]}}